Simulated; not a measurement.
{"formula": "InAlS3", "space_group": "Cmc2_1", "property": "lattice thermal conductivity", "of": {"temperature_K": 300}, "method": {"name": "the phonons' Boltzmann equation with three-phonon, four-phonon and isotope scattering, and wave-like tunnelling between branches, on forces from r²SCAN+rVV10", "program": "The DFT code, phono3py 4.13 and FourPhonon 1.3, with our own scripts for the force constants", "known_error": "In our test of r²SCAN+rVV10 near 300 K on 14 crystals of layers or chains, and none of molecules, it was typically a factor of 1.4 from the measured value, and mostly too high."}, "notes": ["The crystal is taken as perfectly ordered, and any mixing of its elements on one kind of site, as in a solid solution, would usually lower the conductivity, and greatly if their masses differ widely.", "The conductivity is a mean over directions, for the perfect lattice as it is at 0 K, whether or not that survives to this temperature.", "The force constants were fitted to the forces in 142 randomly displaced supercells, with Born charges found by perturbation theory with r²SCAN.", "Across weak bonds the value is the least sure: in three layered crystals, other random supercells moved it by 11 to 24%, and the ratio of the best direction to the worst by up to 37%.", "The strongest bonds set the cubic forces' share, which says little of a loosely held atom.", "The carriers' medians are weighted by the heat that each mode carries, and that of the free path needn't be the product of the other two. These medians follow whichever modes still carry the heat, so more scattering can raise them.", "The carriers' speed along a direction is only its part that way, and the figures that name no direction are of the mean.", "Branches are counted from the lowest at each wavevector.", "The phonons' mesh has 918 wavevectors, and a listed mode's share of the heat is that of all its equivalent wavevectors together. The modes nearest Γ also stand for the longer waves that the mesh misses, so their shares, and those of the lowest frequencies, depend on the mesh.", "Tunnelling between branches is in the conductivity, and is left out of the shares of the heat and of the medians.", "An element's sites are numbered in the order in which the structure lists them.", "Wavevectors q are in the reciprocal axes of the conventional cell. After ≡ comes the shortest equivalent one.", "The remaining notes are on the crystal's structure and ground state.", "The gap in r²SCAN+rVV10 is typically 20 to 30% too narrow, by our tests."], "caution": "The crystal's structure or ground state is in some doubt; see the notes after the results.", "values": {"conductivity_W_per_m_K": 3.4, "conductivity_by_axis_W_per_m_K": {"a": 4.5, "b": 1.1, "c": 4.5}, "isotopically_pure_conductivity_W_per_m_K": 3.4, "conductivity_in_100_nm_grains_W_per_m_K": 2.4, "conductivity_by_axis_within_one_100_nm_grain_W_per_m_K": {"a": 3.5, "b": 0.54, "c": 3.3}, "frequency_below_which_heat_is_carried_in_100_nm_grains_cm-1": {"50%": 72, "90%": 159}, "percent_of_heat_by_the_lowest_three_branches_in_100_nm_grains": 45, "lattice_thermal_diffusivity_mm2_per_s": 1.9, "isochoric_heat_capacity_MJ_per_m3_K": 1.76, "heat_carriers": {"median_free_path_nm": 30, "median_speed_km_per_s": 2.5, "median_lifetime_ps": 8.9, "percent_of_heat_capacity_that_carries_half_the_heat": 1.1}, "heat_carriers_along_the_best_direction": {"median_speed_km_per_s": 2.1, "median_lifetime_ps": 6.6, "percent_of_heat_capacity_that_carries_half_the_heat": 1.3}, "heat_carriers_along_the_worst_direction": {"median_speed_km_per_s": 1.7, "median_lifetime_ps": 61, "percent_of_heat_capacity_that_carries_half_the_heat": 0.04}, "frequency_below_which_heat_is_carried_cm-1": {"50%": 56, "90%": 123}, "percent_of_heat_by_frequency_cm-1": {"0 to 25": 18, "25 to 50": 27, "50 to 75": 16, "75 to 100": 22, "100 to 125": 7, "125 to 150": 2, "150 to 175": 1, "175 to 200": 1, "200 to 225": 1, "over 225": 5}, "percent_of_heat_by_branch": {"1": 16, "2": 17, "3": 22, "4": 9, "5": 11, "6": 13, "7 to 30": 12}, "modes_that_carry_the_most_heat": [{"branch": 3, "at": "q = (0, 1/3, 0)", "equivalent_wavevectors": 2, "frequency_cm-1": 20, "speed_km_per_s": 2.9, "lifetime_ps": 94, "percent_of_heat": 2.2}, {"branch": 1, "at": "q = (1/17, 1/3, 0)", "equivalent_wavevectors": 4, "frequency_cm-1": 17, "speed_km_per_s": 2.6, "lifetime_ps": 65, "percent_of_heat": 2.0}, {"branch": 2, "at": "q = (0, 1/3, 1/9)", "equivalent_wavevectors": 4, "frequency_cm-1": 22, "speed_km_per_s": 2.5, "lifetime_ps": 67, "percent_of_heat": 1.9}, {"branch": 2, "at": "q = (1/17, 0, 0)", "equivalent_wavevectors": 2, "frequency_cm-1": 15, "speed_km_per_s": 2.9, "lifetime_ps": 110, "percent_of_heat": 1.9}, {"branch": 2, "at": "q = (1/17, 1/3, 1/9)", "equivalent_wavevectors": 8, "frequency_cm-1": 30, "speed_km_per_s": 3.0, "lifetime_ps": 27, "percent_of_heat": 1.9}, {"branch": 3, "at": "q = (0, 1/3, 1/9)", "equivalent_wavevectors": 4, "frequency_cm-1": 39, "speed_km_per_s": 4.8, "lifetime_ps": 18, "percent_of_heat": 1.8}, {"branch": 2, "at": "q = (1/17, 0, 1/9)", "equivalent_wavevectors": 4, "frequency_cm-1": 27, "speed_km_per_s": 3.3, "lifetime_ps": 35, "percent_of_heat": 1.6}, {"branch": 3, "at": "q = (1/17, 1/3, 0)", "equivalent_wavevectors": 4, "frequency_cm-1": 33, "speed_km_per_s": 4.3, "lifetime_ps": 20, "percent_of_heat": 1.6}], "heat_capacity_weighted_anharmonic_linewidth_percent_of_frequency": 3.1, "cubic_forces_at_classical_thermal_displacements_percent_of_harmonic": 16, "four_phonon_percent_of_heat_carrying_phonons_scattering": 9, "tunnelling_percent_of_conductivity": 6}, "structure": {"cell": {"a": 3.756, "b": 18.111, "c": 6.151}, "sites": [["In", "4a", 0, 0.1163, 0], ["Al", "4a", 0, 0.3294, 0.0484], ["S", "4a", 0, 0.1085, 0.3883], ["S", "4a", 0, 0.2328, 0.7684], ["S", "4a", 0, 0.4346, 0.2968]], "relaxed_in": "r²SCAN+rVV10", "starting_structure": "a calculated one from the Alexandria database"}, "ground_state": {"method": "r²SCAN+rVV10", "program": "dft", "energy_above_hull_meV_per_atom": 77, "magnetic_order": "none"}, "notes_on_the_results": {"notes": ["The conductivity would be 11% higher without four-phonon scattering, and 1% lower in the relaxation-time approximation.", "Our own correction for the longest sound waves, which phono3py's mesh samples poorly, gives 10% of the conductivity.", "The grains' walls are taken to scatter every phonon. The conductivity in grains includes 0.19 W/(m K) of tunnelling, which was calculated again with the walls' scattering added to the modes' widths. The values by axis within one grain include tunnelling.", "Tunnelling isn't calculated again for the mean values without four-phonon scattering and with one isotope of each element, but is held at 0.19 W/(m K).", "By the fitted force constants, the lowest optical mode at Γ is 44 cm⁻¹, moving the atoms mostly along b, with 78% of its kinetic energy on In and 21% on S (11% on S2); and the lowest mode of the waves that double the cell, at the zone-boundary point q = (1, 0, 0) ≡ (0, 1, 0), is 16 cm⁻¹, moving the atoms mostly along c, with 49% of its kinetic energy on In, 39% on S (14% on S1 and 14% on S3) and 11% on Al. Under 40 cm⁻¹ the fit can be off by tens of cm⁻¹, and can hide a weak instability. A mode can be low because its atoms are heavy, so these shares needn't show which atom is held most loosely.", "A separate calculation of its harmonic spectrum, by frozen waves, found no imaginary mode at its own wavevectors.", "The remaining notes are on the crystal's structure and ground state.", "Another structure of this formula, one from the Materials Project in space group P6_1, lies 73 meV per atom below the crystal."]}, "run_times": {"this_property": ["Drawing of randomly displaced supercells: 1 s on 4 vCPUs (AMD EPYC).", "r²SCAN+rVV10 single point, 146 runs: from 6 s (30 atoms, 12 k-points) to 38 s (50 atoms, 10 k-points) on 16 vCPUs (AMD EPYC), summing to 24 min.", "r²SCAN DFPT permittivity and Born charges with their ground state (10 atoms, 80 k-points, further k-points of its own for the field's response): 17 s on 16 vCPUs (AMD EPYC).", "phono3py and FourPhonon, phonon Boltzmann transport with three-phonon scattering and randomly sampled four-phonon processes, after a fit of force constants to given forces (10 atoms, 918 three-phonon q-points): 5.1 min on 16 vCPUs (AMD EPYC).", "Together these used 7.7 vCPU-hours."]}}